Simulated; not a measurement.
{"formula": "CsAuS", "space_group": "Cmcm", "property": "refractive index and optical absorption", "method": {"name": "r²SCAN+rVV10 by independent particles, moved to HSE06's gap, without excitons, local fields, phonons or spin–orbit coupling", "program": "dft", "known_error": "In our tests on 54 crystals with direct gaps over 1.2 eV, it missed the refractive index measured below the gap by 3% on average, while Abbe numbers were about a quarter too high, and absorption near the edge was often only half the measured."}, "notes": ["If p, d or f levels of Au form a band edge, spin–orbit coupling mixes them, which can shrink the spread between polarisations.", "The onsets share the error of HSE06's gap. In our tests on 150 semiconductors to which it gave 1 to 4 eV, HSE06 missed the measured gap by 0.3 eV on average, and was up to about 1 eV too narrow in ionic ones.", "Coordinates of k are in the reciprocal axes of the conventional cell.", "The remaining notes are on the crystal's structure and ground state.", "The gap in r²SCAN+rVV10 is typically 20 to 30% too narrow, by our tests.", "With spin–orbit coupling a gap in r²SCAN+rVV10 is usually too narrow, so it needn't be nearer the real one than the gap without."], "caution": "Some of these results are doubtful; see the notes after them.", "structure": {"cell": {"a": 6.92, "b": 8.431, "c": 6.633}, "sites": [["Cs", "4c", 0, 0.377, 0.25], ["Au", "4a", 0, 0, 0], ["S", "4c", 0, 0.8076, 0.25]], "relaxed_in": "r²SCAN+rVV10", "starting_structure": "a calculated one from the Materials Project"}, "values": {"refractive_index_at_long_wavelengths": 2.14, "electronic_permittivity": 4.58, "refractive_index_at_589_nm": 2.24, "refractive_index_at_589_nm_by_polarisation": {"along a": 2.01, "along b": 2.28, "along c": 2.43}, "birefringence_at_long_wavelengths": 0.344, "birefringence_at_589_nm": 0.416, "abbe_number": 14, "onset_of_direct_absorption_at_1_per_μm_eV": 3.02, "onset_above_band_gap_eV": 0.3, "onset_of_direct_absorption_at_10_per_μm_eV": 4.02, "direct_absorption_at_589_nm_per_μm": 0, "efficiency_of_an_ideal_solar_cell_0.5_μm_thick_by_direct_absorption_percent": 3.7}, "ground_state": {"method": "r²SCAN+rVV10", "program": "dft", "energy_above_hull_meV_per_atom": 0, "magnetic_order": "none"}, "notes_on_the_results": {"notes": ["Every transition is moved up by 0.67 eV, which makes the least direct gap 2.97 eV, as in HSE06. The band gap in HSE06 is 2.72 eV, and without phonons nothing is absorbed between the two.", "The transition across r²SCAN+rVV10's least direct gap, at the zone-boundary point k = (0, 1, 0), is allowed: its Kane energy 2|p|²/m is 1.21 eV, as a mean over polarisations (0.00 along a, 0.00 along b and 3.6 along c).", "Some polarisation reaches 1 per μm at 2.98 eV, and each has done so by 3.31 eV. But they don't all reach it at once until 3.52 eV. By axis, it is first reached at 3.05 eV along a, 3.30 eV along b and 2.98 eV along c.", "Up to 10 eV, the mean ε₂, smoothed, has peaks of 7.6 at 5.1 eV and 6.0 at 6.3 eV.", "Sunlight (AM1.5G) offers 3.8 mA/cm² above the band gap of 2.72 eV, of which a film 500 nm thick on a mirror, with no reflection at its front, absorbs 1.7 by direct transitions. With only the radiative loss of a perfect absorber with that gap, a film's efficiency would be 3.7%.", "Spin–orbit coupling, which is left out, narrows the least direct gap by 0.15 eV, and may move the onsets by as much.", "The remaining notes are on the crystal's structure and ground state.", "Learned potentials relaxed some other structures of this formula and put them higher, and DFT didn't calculate them, so one may still be lower."]}, "run_times": {"this_property": ["HSE06 single point with band energies (6 atoms, 64 k-points, bands at 2 k-points): 15 s on 16 vCPUs (AMD EPYC).", "r²SCAN+rVV10 single point with independent-particle optics, 2 runs (6 atoms, 96 k-points): 14 s (1 k-point for the optics, 13 empty bands) and 2.0 min (35 empty bands) on 4 vCPUs (AMD EPYC).", "Together these used 13 vCPU-minutes."]}}